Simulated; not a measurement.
{"formula": "La2ScMg3", "space_group": "P4/mmm", "property": "Bader charges", "method": {"name": "r²SCAN, with Bader's analysis of the density", "program": "our DFT code", "known_error": "In our tests on over 100 crystals, our DFT code's and VASP's mean charges of an element differed by 0.01 e in the median, and by about 0.3 e at most, in perchlorates, where our DFT code's match a calculation with all the electrons."}, "notes": ["Sites are numbered by element in the order of the structure's list, and are given only where an element's atoms differ by 0.05 e or more.", "A Bader charge is not an oxidation state: in a salt it's usually smaller, and in an alloy it also counts how the atoms share the space.", "Our own script averages the atoms' charges, and gives any maximum of the density on a bond between two like atoms of a non-metal or metalloid to those atoms.", "Electrons between the atoms, as in an electride, count as an atom's unless the density has a maximum there."], "caution": "The crystal's structure or ground state is in some doubt; see the notes after the results.", "values": {"mean_charges_e": {"La": 0.55, "Sc": 0.82, "Mg": -0.64}, "charges_of_unlike_sites_e": {"Mg1": -0.57, "Mg2": -0.67}, "mean_basin_volumes_Å3": {"La": 32.7, "Sc": 19.8, "Mg": 28.8}}, "structure": {"cell": {"a": 3.671, "c": 12.726}, "sites": [["La", "2g", 0, 0, 0.3166], ["Sc", "1a", 0, 0, 0], ["Mg", "1d", 0.5, 0.5, 0.5], ["Mg", "2h", 0.5, 0.5, 0.1357]], "relaxed_in": "r²SCAN", "starting_structure": "a calculated one from the Alexandria database"}, "ground_state": {"method": "r²SCAN", "program": "our DFT code", "energy_above_hull_meV_per_atom": 45, "magnetic_order": "antiferromagnetic", "kind_of_order_is_decided_in_this_method": false}, "notes_on_the_results": {"notes": ["The remaining notes are on the crystal's structure and ground state.", "The magnetic order is undecided, since the lowest states are too close to rank with confidence. DFT often gives a metal weak moments that the real one lacks, so this one's may not be real."]}, "run_times": {"this_property": ["Our DFT code, r²SCAN single point with Bader charges (12 atoms, 256 k-points, spin-polarised): 24 s on 16 vCPUs (AMD EPYC)."]}}